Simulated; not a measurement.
{"formula": "Sr2LuTaO6", "space_group": "P2_1/c", "property": "electric field gradients and quadrupole couplings", "method": {"name": "r²SCAN", "program": "dft", "known_error": "In our tests on 74 crystals, 83 quadrupole couplings of various elements lay typically 10% from the measured ones, and within 25% four times in five, though small ones can be far off."}, "notes": ["The gradients are for atoms at rest. Vzz is the tensor's principal value of largest size. A coupling is the size of eQVzz/h, for the isotope's tabulated quadrupole moment Q (Stone, IAEA, INDC(NDS)-0833, 2021). A site's number counts its element's sites in the structure's order.", "Spin–orbit coupling is left out, which can move the gradients at and beside Lu and Ta. In our tests it moved some heavy elements' by next to nothing, and Bi's in Bi₂Se₃ by over half.", "The remaining notes are on the crystal's structure and ground state.", "In a wide-gap oxide of Ti, V, Nb, Ta, Mo or W, the gap in r²SCAN is typically 0 to 15% below the measured edge of absorption, by our tests.", "With spin–orbit coupling a gap in r²SCAN is usually too narrow, so it needn't be nearer the real one than the gap without."], "caution": "Some of these results are doubtful; see the notes after them.", "structure": {"cell": {"a": 5.776, "b": 5.824, "c": 10.007, "beta": 125.11}, "sites": [["Sr", "4e", 0.2567, 0.0317, 0.7499], ["Lu", "2a", 0, 0, 0], ["Ta", "2d", 0.5, 0, 0.5], ["O", "4e", 0.1886, 0.0189, 0.2627], ["O", "4e", 0.2652, 0.7027, 0.038], ["O", "4e", 0.3396, 0.2262, 0.0403]], "relaxed_in": "r²SCAN", "starting_structure": "a guess, made by putting other elements into another crystal's structure, and relaxing or resizing it with learned potentials"}, "values": {"sites": {"Sr": {"Vzz_1e21_V_per_m2": -4.48, "asymmetry": 0.44, "isotope": "87Sr", "quadrupole_coupling_size_MHz": 33.0, "highest_NQR_line_MHz": 5.42}, "Lu": {"Vzz_1e21_V_per_m2": 2.59, "asymmetry": 0.15, "isotope": "175Lu", "quadrupole_coupling_size_MHz": 218, "highest_NQR_line_MHz": 46.7}, "Ta": {"Vzz_1e21_V_per_m2": 2.87, "asymmetry": 0.67, "isotope": "181Ta", "quadrupole_coupling_size_MHz": 220, "highest_NQR_line_MHz": 44.9}, "O1": {"Vzz_1e21_V_per_m2": -0.57, "asymmetry": 0.61, "Vzz_axis": "at 81° to its shortest bond (to Ta)", "isotope": "17O", "quadrupole_coupling_size_MHz": 0.351, "highest_NQR_line_MHz": 0.099}, "O2": {"Vzz_1e21_V_per_m2": 0.8, "asymmetry": 0.84, "Vzz_axis": "at 80° to its shortest bond (to Ta)", "isotope": "17O", "quadrupole_coupling_size_MHz": 0.496, "highest_NQR_line_MHz": 0.135}, "O3": {"Vzz_1e21_V_per_m2": -0.8, "asymmetry": 0.92, "Vzz_axis": "at 88° to its shortest bond (to Ta)", "isotope": "17O", "quadrupole_coupling_size_MHz": 0.497, "highest_NQR_line_MHz": 0.133}}}, "ground_state": {"method": "r²SCAN", "program": "dft", "energy_above_hull_meV_per_atom": 0, "magnetic_order": "none"}, "notes_on_the_results": {"notes": ["By Löwdin's projections, O1's p orbital along the axis of Vzz holds 1.68 electrons, and the two across it 1.66 each on average; O2's p orbital along the axis of Vzz holds 1.66 electrons, and the two across it 1.67 each on average; O3's p orbital along the axis of Vzz holds 1.68 electrons, and the two across it 1.66 each on average. These counts move charge from anions to cations, so they compare only between sites with like neighbours, and to about 0.03 electron. In our tests an imbalance of under 0.2 electron followed the gradient poorly.", "Where the asymmetry is near 1, Vzz's sign and axis say little.", "The remaining notes are on the crystal's structure and ground state.", "Learned potentials relaxed some other structures of this formula and put them higher, and DFT didn't calculate them, so one may still be lower."]}, "run_times": {"this_property": ["r²SCAN single point with electric field gradients (20 atoms, 150 k-points): 7 s on 16 vCPUs (AMD EPYC).", "r²SCAN single point (20 atoms, 150 k-points): 10 s on 16 vCPUs (AMD EPYC).", "Together these used 4.5 vCPU-minutes."]}}